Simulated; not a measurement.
{"formula": "Ba3LaPu2O9", "space_group": "C2/m", "property": "relaxed structure and formation energy", "method": {"name": "r²SCAN", "program": "dft", "known_error": "On compounds of Pa to Cm in our tests, with or without rVV10, it missed over 50 measured formation enthalpies by 0.07 to 0.08 eV per atom and 147 volumes by 2.2% on average."}, "notes": ["A learned potential took the relaxation's first steps, and DFT finished it. No distortion of lower symmetry was looked for, except any that an order of spins or orbitals brings, so the crystal may be unstable against one.", "The values with spin–orbit coupling rest on a further run, with no atom moved and the spins started along c. All the others leave it out. With Pa to Cm we haven't tested the coupling's effect on the formation energy against measurement, and it can differ much between functionals and between programs.", "The hull is built from a list of measured and predicted phases of these elements, in the same method. Most of those were relaxed by a learned potential and then loosely by DFT, which in a few left the potential's cell as it was.", "In our tests the cohesive energies of Th to Cm missed by up to 1 eV per atom.", "The density takes Pu's mass number as 244.", "A label such as Ba1 counts that element's sites, in the structure's order.", "The formation energy is relative to bcc Ba, double hcp La, distorted δ-Pu (not its usual form, antiferromagnetic in r²SCAN, unlike the real metal) and O₂ molecules.", "Our list of phases has no other structure of this formula, so none was compared.", "A partly filled 5f shell has several states in r²SCAN, and a calculation can end in one that is up to 0.1 eV per atom above the lowest, with another gap and another ranking of the magnetic orders. An order of the 5f electrons can distort a crystal far more here than it really does: in our tests it strained a cubic one by 3.5%.", "The moments on plutonium are the spins alone, without the orbital moment, which opposes the spin and is usually as large or larger. The real moments on plutonium, and their order, may be quite different, or they may vanish.", "Plutonium has no stable isotope, so this crystal is radioactive.", "Its gap is called direct or indirect in the zone of the magnetic cell, which is twice as large as the crystal's primitive cell and folds its bands. r²SCAN puts the filled 5f levels of plutonium too high and the empty ones too low, so the real gap may be much wider than r²SCAN's, as it was by 1.5 to 2 eV in our tests of three dioxides.", "r²SCAN can choose the wrong magnetic order, or give one to a crystal that really has none."], "caution": "Some of these results are doubtful; see the notes after them.", "structure": {"cell": {"a": 10.791, "b": 6.27, "c": 7.73, "beta": 90.05}, "sites": [["Ba", "2a", 0, 0, 0], ["Ba", "4i", 0.3375, 0, 0.6765], ["La", "2c", 0, 0, 0.5], ["Pu", "4i", 0.3397, 0, 0.1652], ["O", "2b", 0, 0.5, 0], ["O", "4e", 0.25, 0.25, 0], ["O", "4i", 0.202, 0, 0.3658], ["O", "8j", 0.0559, 0.2618, 0.7021]], "relaxed_in": "r²SCAN", "before_relaxation": {"source": "a calculated one from the Alexandria database", "space_group": "P-3m1", "cell": {"a": 6.308, "c": 7.736}, "sites": [["Ba", "1a", 0, 0, 0], ["Ba", "2d", "1/3", "2/3", 0.3353], ["La", "1b", 0, 0, 0.5], ["Pu", "2d", "1/3", "2/3", 0.8396], ["O", "3e", 0.5, 0, 0], ["O", "6i", 0.1744, 0.8256, 0.6788]]}}, "values": {"formation_energy_eV_per_atom": -3.257, "energy_above_hull_meV_per_atom": 57, "cohesive_energy_eV_per_atom": 6.06, "band_gap_eV": 0.19, "gap_is_direct": true, "least_direct_gap_eV": 0.19, "density_g_per_cm3": 7.51, "volume_Å3_per_atom": 17.43, "magnetic_order": "antiferromagnetic", "kind_of_order_is_decided_in_this_method": true, "net_moment_μB_per_formula_unit": 0.0, "formation_energy_with_spin_orbit_eV_per_atom": -3.293, "band_gap_with_spin_orbit_eV": 0.16, "dimensions_of_bonding": 3, "is_polar": false, "nearest_neighbours_Å": {"Pu–O": 2.13, "La–O": 2.34, "Ba–O": 2.8}, "neighbours": {"Ba1": "12 O (10 at 2.89 to 3.14 and 2 at 3.57 Å) [BaO₁₂ cuboctahedron]", "Ba2": "12 O at 2.80 to 3.48 Å [distorted BaO₁₂ cuboctahedron]", "La": "6 O (4 at 2.34 and 2 at 2.42 Å) [LaO₆ octahedron, angles 87 to 93°]", "Pu": "6 O (2 at 2.13, 2 at 2.15 and 2 at 2.24 Å) [PuO₆ octahedron, angles 82 to 96°]", "O1 and O2": "2 Pu at 2.15 to 2.24 Å (180° apart) and 4 Ba at 3.05 to 3.14 Å", "O3": "1 Pu at 2.15 Å, 1 La at 2.42 Å and 4 Ba (1 at 2.81, 2 at 3.18 and 1 at 3.57 Å)", "O4": "1 Pu at 2.13 Å, 1 La at 2.34 Å and 4 Ba (2 at 2.80 to 2.89 and 2 at 3.46 to 3.48 Å)"}, "shortest_distances_of_other_pairs_Å": {"Ba–Pu": 3.69, "Ba–La": 3.84}, "lowest_mixture_of_other_formulas": [{"formula": "Ba2LaPuO6", "space_group": "P2_1/c", "share_of_atoms": 0.667, "formation_energy_eV_per_atom": -3.301, "structure_is_from": "Alexandria"}, {"formula": "BaPuO3", "space_group": "Pnma", "share_of_atoms": 0.333, "formation_energy_eV_per_atom": -3.34, "structure_is_from": "the Materials Project"}], "energy_above_that_mixture_meV_per_atom": 57}, "notes_on_the_results": {"notes": ["The crystal's relaxation began in space group P-3m1 with 15 atoms in the primitive cell, and didn't keep that symmetry.", "Through its 12 O, Ba1 shares faces with 6 Ba, 2 La and 6 Pu, and corners with 12 Ba. Through its 12 O, Ba2 shares faces with 6 Ba, 3 La and 5 Pu, and corners with 12 Ba. Through its 6 O, La shares faces with 8 Ba, and corners with 6 Pu. Through its 6 O, Pu shares faces with 8 Ba, and corners with 3 La and 3 Pu (Pu–O–Pu 180°).", "The starting structure's symmetry leaves electrons in a partly filled degenerate level, so strains that split it were tried too, and led to this state.", "Spin–orbit coupling, which the search of orders leaves out, splits an f shell's levels by itself, so the real crystal may gain nothing by distorting.", "Spin–orbit coupling changes the gap by at most a third, and on average narrows the direct gaps by under a third of the least one, so the bands are taken not to be inverted by it."]}, "run_times": {"relaxation_and_ground_state": ["The learned potential PET-OMat, first guess at the structure, which DFT may not use (15 atoms): 13 s on 4 vCPUs (Intel Xeon).", "r²SCAN single point, 9 runs (15 atoms, spin-polarised): from 43 s (36 k-points) to 4.8 min (4×4×4 k-mesh, light settings) on 4 vCPUs (Intel Xeon), summing to 16 min.", "r²SCAN single point, 17 runs (spin-polarised): from 15 s (30 atoms, 50 k-points, light settings) to 5.7 min (30 atoms, 72 k-points, light settings) on 16 vCPUs (Intel Xeon), summing to 23 min.", "r²SCAN single point (30 atoms, 192 k-points, spin-polarised): 3.3 min on 32 vCPUs (Intel Xeon).", "r²SCAN relaxation, 3 runs (spin-polarised): from 1.8 min (15 atoms, 144 k-points, 7 steps) to 14 min (15 atoms, 144 k-points, 27 steps) on 16 vCPUs (Intel Xeon), summing to 25 min.", "r²SCAN single point with band energies, 3 runs (30 atoms, spin-polarised): from 2.1 min (24 k-points, bands at 11 k-points) to 5.1 min (72 k-points, bands at 58 k-points) on 16 vCPUs (Intel Xeon), summing to 12 min.", "r²SCAN+SOC single point with band energies, 2 runs (30 atoms, 24 k-points): 33 min (bands at 11 k-points) and 52 min (with a search for the band edges over many further k-points) on 16 vCPUs (Intel Xeon).", "Together these used 42 vCPU-hours."]}}